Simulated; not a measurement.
{"formula": "MgZn2Ga5", "space_group": "Immm", "property": "electric field gradients and quadrupole couplings", "method": {"name": "r²SCAN", "program": "dft", "known_error": "In our tests on 74 crystals, 83 quadrupole couplings of various elements lay typically 10% from the measured ones, and within 25% four times in five, though small ones can be far off."}, "notes": ["The gradients are for atoms at rest. Vzz is the tensor's principal value of largest size. A coupling is the size of eQVzz/h, for the isotope's tabulated quadrupole moment Q (Stone, IAEA, INDC(NDS)-0833, 2021). A site's number counts its element's sites in the structure's order."], "caution": "Some of these results are doubtful; see the notes after them.", "structure": {"cell": {"a": 3.858, "b": 7.498, "c": 9.881}, "sites": [["Mg", "2a", 0, 0, 0], ["Zn", "4j", 0.5, 0, 0.2321], ["Ga", "2d", 0.5, 0, 0.5], ["Ga", "8l", 0, 0.1943, 0.3639]], "relaxed_in": "r²SCAN", "starting_structure": "a calculated one from the Alexandria database"}, "values": {"sites": {"Mg": {"Vzz_1e21_V_per_m2": 0.65, "asymmetry": 0.14, "isotope": "25Mg", "quadrupole_coupling_size_MHz": 3.12, "highest_NQR_line_MHz": 0.933}, "Zn": {"Vzz_1e21_V_per_m2": -2.82, "asymmetry": 0.75, "isotope": "67Zn", "quadrupole_coupling_size_MHz": 8.31, "highest_NQR_line_MHz": 2.29}, "Ga1": {"Vzz_1e21_V_per_m2": 1.54, "asymmetry": 0.66, "Vzz_axis": "along b", "isotope": "69Ga", "quadrupole_coupling_size_MHz": 6.36, "highest_NQR_line_MHz": 3.4}, "Ga2": {"Vzz_1e21_V_per_m2": -3.73, "asymmetry": 0.47, "Vzz_axis": "towards a neighbouring Zn", "isotope": "69Ga", "quadrupole_coupling_size_MHz": 15.4, "highest_NQR_line_MHz": 8.0}}}, "ground_state": {"method": "r²SCAN", "program": "dft", "energy_above_hull_meV_per_atom": 118, "magnetic_order": "none"}, "notes_on_the_results": {"notes": ["By Löwdin's projections, Ga1's p orbital along the axis of Vzz holds 0.72 electrons, and the two across it 0.76 each on average; Ga2's p orbital along the axis of Vzz holds 0.85 electrons, and the two across it 0.77 each on average. These counts move charge from anions to cations, so they compare only between sites with like neighbours, and to about 0.03 electron. In our tests an imbalance of under 0.2 electron followed the gradient poorly.", "At Mg and Zn, a coarser mesh of k-points may change the gradient by up to a quarter, or by 0.04 × 10²¹ V/m² where it is small."]}, "run_times": {"this_property": ["r²SCAN single point with electric field gradients, 2 runs (8 atoms): 13 s (1,600 k-points) and 19 s (3,024 k-points) on 16 vCPUs (AMD EPYC).", "r²SCAN single point (8 atoms, 640 k-points): 29 s on 4 vCPUs (AMD EPYC).", "Together these used 10 vCPU-minutes."]}}